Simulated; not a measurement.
{"formula": "Y5Bi3S", "space_group": "P6_3/mcm", "property": "electric field gradients and quadrupole couplings", "method": {"name": "r²SCAN+rVV10", "program": "dft", "known_error": "In our tests on 74 crystals, none a known magnet or with a U, 83 quadrupole couplings lay typically 10% from the measured ones, but small ones can be far off, and in four salts with nearly degenerate d orbitals Fe's Mössbauer splittings were mostly 1.6 to 3 times too large."}, "notes": ["The gradients are for atoms at rest. Vzz is the tensor's principal value of largest size. A coupling is the size of eQVzz/h, for the isotope's tabulated quadrupole moment Q (Stone, IAEA, INDC(NDS)-0833, 2021, and for Bi arXiv:2503.19488). A site's number counts its element's sites in the structure's order. The gradients are calculated with harder PAW data than usual, which can change the gradients at elements other than Bi by about a tenth.", "Spin–orbit coupling is left out, which can move the gradients at and beside Bi. In our tests it moved some heavy elements' by next to nothing, and Bi's in Bi₂Se₃ by over half.", "The gradients are those of the magnetic state, whose order, uneven filling of the orbitals or slight distortion can give a site a gradient or an asymmetry that the structure's symmetry forbids. Where it makes a site's atoms differ, the largest is given. An NQR line leaves out the hyperfine field of that order, which would split it."], "caution": "Some of these results are doubtful; see the notes after them.", "structure": {"cell": {"a": 9.115, "c": 6.565}, "sites": [["Y", "4d", "1/3", "2/3", 0], ["Y", "6g", 0.2484, 0, 0.25], ["Bi", "6g", 0.6045, 0, 0.25], ["S", "2b", 0, 0, 0]], "relaxed_in": "r²SCAN+rVV10", "starting_structure": "a guess, made by putting other elements into another crystal's structure, and relaxing or resizing it with learned potentials"}, "values": {"sites": {"Y1": {"Vzz_1e21_V_per_m2": 2.39, "asymmetry": 0.0}, "Y2": {"Vzz_1e21_V_per_m2": 4.03, "asymmetry": 0.11}, "Bi": {"Vzz_1e21_V_per_m2": 19.9, "asymmetry": 0.1, "Vzz_axis": "along c", "isotope": "209Bi", "quadrupole_coupling_size_MHz": 203, "highest_NQR_line_MHz": 33.8}, "S": {"Vzz_1e21_V_per_m2": -2.57, "asymmetry": 0.0, "isotope": "33S", "quadrupole_coupling_size_MHz": 4.31, "highest_NQR_line_MHz": 2.15}}}, "ground_state": {"method": "r²SCAN+rVV10", "program": "dft", "energy_above_hull_meV_per_atom": 0, "magnetic_order": "antiferromagnetic", "kind_of_order_is_decided_in_this_method": false}, "notes_on_the_results": {"notes": ["By Löwdin's projections, Bi's p orbital along the axis of Vzz holds 1.23 electrons, and the two across it 1.28 each on average. These counts move charge from anions to cations, so they compare only between sites with like neighbours, and to about 0.03 electron. In our tests an imbalance of under 0.2 electron followed the gradient poorly.", "At Y1, Y2 and S, a coarser mesh of k-points may change the gradient by up to a quarter, or by 0.04 × 10²¹ V/m² where it is small.", "The remaining notes are on the crystal's structure and ground state.", "The magnetic order is undecided, since the lowest states are too close to rank with confidence. DFT often gives a metal weak moments that the real one lacks, so this one's may not be real."]}, "run_times": {"this_property": ["r²SCAN+rVV10 single point with electric field gradients, 2 runs (18 atoms, spin-polarised, 800 eV cutoff): 3.8 min (288 k-points) and 4.7 min (490 k-points) on 16 vCPUs (AMD EPYC).", "r²SCAN+rVV10 single point (18 atoms, 288 k-points, spin-polarised): 2.3 min on 16 vCPUs (AMD EPYC).", "Together these used 2.9 vCPU-hours."]}}